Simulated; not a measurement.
{"formula": "InSnSb", "space_group": "Cm", "property": "band gap", "method": {"name": "HSE06, without phonons or spin–orbit coupling, but for the values that name the coupling", "program": "dft", "known_error": "In our tests HSE06 closed several narrow gaps, of up to 0.3 eV, and an optical one of 0.75 eV. A zero can also be false where the real crystal has a lower symmetry."}, "values": {"band_gap_eV": 0.0, "band_gap_with_spin_orbit_eV": 0.0}, "structure": {"cell": {"a": 6.668, "b": 5.902, "c": 8.603, "beta": 104.01}, "sites": [["In", "2a", 0, 0, 0], ["In", "2a", 0.0835, 0, 0.5999], ["Sn", "2a", 0.3408, 0, 0.3398], ["Sn", "2a", 0.4362, 0, 0.9349], ["Sb", "2a", 0.6546, 0, 0.6736], ["Sb", "2a", 0.763, 0, 0.2632]], "relaxed_in": "r²SCAN+rVV10", "starting_structure": "a calculated one from the Alexandria database"}, "ground_state": {"method": "r²SCAN+rVV10", "program": "dft", "energy_above_hull_meV_per_atom": 137, "band_gap_eV": 0.0, "band_gap_with_spin_orbit_eV": 0.0, "magnetic_order": "none"}, "notes_on_the_results": {"notes": ["When HSE06 is made self-consistent with spin–orbit coupling, there is still no gap."]}, "run_times": {"this_property": ["HSE06 single point with band energies (6 atoms, 108 k-points, bands at 10 k-points): 29 s on 16 vCPUs (AMD EPYC).", "r²SCAN+SOC single point with band energies (6 atoms, 192 k-points, with a search for the band edges over many further k-points): 24 s on 16 vCPUs (AMD EPYC).", "HSE06+SOC single point with band energies (6 atoms, 108 k-points, bands at 5 k-points): 3.9 min on 16 vCPUs (AMD EPYC).", "r²SCAN single point, 2 runs (6 atoms): 7 s (50 k-points) and 24 s (576 k-points) on 4 vCPUs (AMD EPYC).", "r²SCAN single point with band energies (6 atoms, 288 k-points, bands at 396 k-points): 14 s on 16 vCPUs (AMD EPYC).", "Together these used 82 vCPU-minutes."]}}